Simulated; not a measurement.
{"formula": "Tl2InUS4", "space_group": "P2/m", "property": "Bader charges", "method": {"name": "r²SCAN+rVV10, with Bader's analysis of the density", "program": "our DFT code", "known_error": "In our tests on over 100 crystals, our DFT code's and VASP's mean charges of an element differed by 0.01 e in the median, and by about 0.3 e at most, in perchlorates, where our DFT code's match a calculation with all the electrons."}, "notes": ["Sites are numbered by element in the order of the structure's list, and are given only where an element's atoms differ by 0.05 e or more.", "A Bader charge is not an oxidation state: in a salt it's usually smaller, and in an alloy it also counts how the atoms share the space.", "Our own script averages the atoms' charges, and gives any maximum of the density on a bond between two like atoms of a non-metal or metalloid to those atoms.", "Electrons between the atoms, as in an electride, count as an atom's unless the density has a maximum there.", "The values leave out spin–orbit coupling.", "The remaining notes are on the crystal's structure and ground state.", "A partly filled 5f shell has several states in r²SCAN, and a calculation can end in one that is up to 0.1 eV per atom above the lowest, with another gap and another ranking of the magnetic orders.", "The ground state's moments on uranium are the spins alone, without the orbital moments that spin–orbit coupling brings. The real moments on uranium, and their order, may be quite different, or they may vanish.", "r²SCAN puts the filled 5f levels of uranium too high and the empty ones too low, which can close a gap, and then makes its magnetic order unreliable.", "r²SCAN+rVV10 can give a metal moments that are too large, or that the real one lacks, and can choose the wrong order."], "caution": "The crystal's structure or ground state is in some doubt; see the notes after the results.", "values": {"mean_charges_e": {"Tl": 0.58, "In": 1.33, "U": 1.97, "S": -1.12}, "charges_of_unlike_sites_e": {"S1": -1.07, "S2": -1.16}, "mean_basin_volumes_Å3": {"Tl": 29.8, "In": 16.6, "U": 20.7, "S": 27.3}}, "structure": {"cell": {"a": 7.02, "b": 3.947, "c": 7.78, "beta": 107.17}, "sites": [["Tl", "1a", 0, 0, 0], ["Tl", "1e", 0.5, 0.5, 0], ["In", "1f", 0, 0.5, 0.5], ["U", "1g", 0.5, 0, 0.5], ["S", "2m", 0.22, 0, 0.6936], ["S", "2n", 0.2645, 0.5, 0.2969]], "relaxed_in": "r²SCAN+rVV10", "starting_structure": "a calculated one from the Alexandria database"}, "ground_state": {"method": "r²SCAN+rVV10", "program": "our DFT code", "energy_above_hull_meV_per_atom": 63, "magnetic_order": "ferromagnetic"}, "notes_on_the_results": {"notes": ["The remaining notes are on the crystal's structure and ground state.", "The crystal's relaxation moved far from the starting structure.", "Spin–orbit coupling takes the ground state's density of states at the Fermi level from 0.24 to 0.30 per eV per atom."]}, "run_times": {"this_property": ["Our DFT code, r²SCAN+rVV10 single point with Bader charges (8 atoms, 480 k-points, spin-polarised): 7.0 min on 16 vCPUs (Intel Xeon)."]}}